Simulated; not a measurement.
{"what": "the Si 2p and Ge 2p XPS lines at a defect", "defect": "a vacancy of Si", "place": "2.1 Å into the Si₀.₇₅Ge₀.₂₅ from interface 1, the (001) interface of Si₀.₇₅Ge₀.₂₅ under Si", "stack": "Si₀.₇₅Ge₀.₂₅ on Si(001)", "series": ["XPS lines: the Si vacancy in a stack of Si₀.₇₅Ge₀.₂₅ on Si(001), by its depth at interface 1, the (001) interface of Si₀.₇₅Ge₀.₂₅ under Si"], "model": "The clean cell has 240 atoms and is 12.2 × 12.2 Å in the plane. It repeats 17 Å of Si₀.₇₅Ge₀.₂₅ and 16 Å of Si, with no vacuum. The cell is a coherent (001) superlattice of 17 Å of Si₀.₇₅Ge₀.₂₅ and 16 Å of Si, with Si's r²SCAN lattice constant in the plane (a = 5.444 Å). The Si₀.₇₅Ge₀.₂₅ is compressed by 0.9%. The alloy is quasi-random, with nearly its mean composition in each plane, and its band edges are those of a small cell that was chosen to match larger random ones'. It was built from the ideal lattices, and r²SCAN relaxed its atoms and, with the alloy ordered, its period.", "method": "XPS binding energies by ΔSCF in VASP 6.6.1, with plane waves to 420 eV and PAW potentials, in the screened hybrid HSE06, the meta-GGA r²SCAN and the GGA PBEsol, each self-consistent. A binding energy is the total energy with one core electron taken from one atom, less the ground state's, with the atoms held. The valence electrons relax about the hole. The hole is spherical and has no spin, and the other core electrons are frozen, so there are no multiplets, spin–orbit splittings, satellites or widths. The structures were relaxed beforehand in our DFT code's HSE06. The runs have the one k-point (¼, ¼, ¼). The electron leaves the cell, and the hole's periodic images are removed by this study's own solution of Komsa and Pasquarello's model, with the layers' calculated optical permittivities. That leaves a lone hole at its nearest interface, with the thick layer on each side going on for ever, and with any layer of under 8.5 Å between them as it is. No layer has free carriers. The defect has the lowest form that a search found near its site, from starts that were built by rule or proposed by learned potentials. It's named as it was built, and its bonds show what it became. Only a few of the added and near atoms have a hole. Most near ones were picked for a bond to an added atom or for the largest change of their potential in our DFT code, so they aren't typical. Each charge has the spin that a search for lower electronic states found in our DFT code, and keeps it with the hole. Of the charges that stayed at the defect, those given are up to three that HSE06 has lowest as the Fermi level crosses the gap of Si₀.₇₅Ge₀.₂₅, with the one at its top, and the neutral one of a bare O vacancy. None under −4 was tried, and those over +4 only for some impurities and added protons. The defect's own images are removed by that model too, with static permittivities, and its cell is lined up with the clean stack at the far atoms. The PAW files are Ge_d_GW and Si_GW. VASP's warning from BRMIX comes once, as a charged cell's run starts from neutral atoms' densities, and is harmless there. Where mixing didn't settle, a run went on by direct minimisation, and any error from FEXCP is that first try's.", "known_errors": "Against measurements, this study's HSE06 values (r²SCAN's at metals) were off on average by 0.32 eV (28.4%) in 55 shifts of atoms at interfaces or defects (with the right sign in 50 of the 51 of 0.3 eV or more), 0.33 eV (12.1%) in 16 shifts between layers (with the right sign in 16 of the 16 of 0.3 eV or more) and 0.42 eV (42% of a typical shift of 1 eV) in 38 lines counted from another element's or from a metal's Fermi level. Our marks are 25% with nine right signs in ten for each of the first two groups, and 0.5 eV for the third. By those, the first misses. Without GeO₂'s values, whose miss led us to change Ge's PAW file, the first group was 0.29 eV (26.6%) off, and the first misses. 49 more measured values have no calculated one. A measured peak's assignment to a bonding is itself often inferred, and some were measured on another shell, as Ga's and Ge's 3d. Of the shifts in the first two groups, Si's 36 were 0.20 eV (10.8%) off; Ge's 5 were 0.70 eV (39%) off, too small. As a test of the frozen core, HSE06's shifts between gas molecules were set against all-electron ΔSCF in PySCF: Si 2p was, on average over 5 shifts, 0.26 eV (12%) too large; Ge 2p was, on average over 4 shifts, 0.04 eV (1%) too large. In r²SCAN, a cell of twice the area moved six shifts in three clean stacks by up to 0.04 eV (4% of a shift of 1 eV), and a 4 × 4 mesh of k-points by up to 0.01. A shift between two layers includes this model's interface dipole. Its error can only be judged from the band offsets, which have the functional's own error too. In our DFT code's HSE06 its barrier for holes from Si₀.₇₅Ge₀.₂₅ into Si, as a mean over its interfaces, is 0.04 eV (21%) over the median of 4 laboratories' measurements. Over this study's defects the size checks average 0.02, 0.03 and 0.07 eV at charges 0, ±1 and ±2 (about 9, 3 and 6% of the initial-state changes), though far-reaching forms have none. At ±3 and ±4, where few have one, the correction for the defect's images averages 0.4 eV (25%). No higher charge has one, so those are the least sure. ", "notes": ["In HSE06, r²SCAN and PBEsol the hole on Si92 in charge −1 moves the unpaired electrons among the defect's atoms, which is counted in its screening, though sudden photoemission need not do that.", "An unpaired electron splits the lines of the atoms that it lies on, and the values are of the mean."], "conventions": "A shift is positive where the binding energy is higher, and counts from a layer's mean line in the clean stack: Si 2p and Ge 2p from that of the Si₀.₇₅Ge₀.₂₅. A mean line is that of the layer's regular inner atoms, with their mean initial state and the mean screening of up to three of them. A shift's initial-state part is that of the core's Kohn–Sham level in the ground state, and its final-state part is the rest, which comes from how the hole is screened. Each binding energy is calculated as a difference from the same line in a gas, and put on an absolute scale by the measured Si 2p at 107.3 eV in SiH₄ (as given in Ozaki, arXiv:1607.05544, 2016). A shift uses no measured value. The valence edge of Si₀.₇₅Ge₀.₂₅ is its bulk's, at the layer's middle in the clean stack, in each functional's own bands, and a crystal's includes spin–orbit coupling. Its distance from this cell's last filled level is our DFT code's, with r²SCAN's for PBEsol. A measurement from the Fermi level is higher by that level's height over the edge. An IAO charge is an atom's charge in our DFT code's intrinsic atomic orbitals, in HSE06, without the hole. Atoms keep their numbers in the clean stack. A depth counts from the plane that divides two layers, which an interface's own atoms can lie on either side of. Interface 1 is the (001) interface of Si₀.₇₅Ge₀.₂₅ under Si. Interface 2 is the (001) interface of Si under Si₀.₇₅Ge₀.₂₅. Added atoms follow the last. A change is an atom's binding energy with the defect, less its own in the clean stack. Places in Å count from the defect's centre, with z across the layers. A size check is what a cell of twice the area, relaxed again, would add to a line's initial-state part, going by the potential at that atom in our DFT code's HSE06. The values don't include it.", "mean_lines_of_the_clean_stack": [{"line": "Si 2p", "layer": "Si₀.₇₅Ge₀.₂₅", "inner_atoms": 60, "of_which_a_hole_counts_in_the_mean": 1, "shift_eV": "the zero", "Si 2p binding energy from the valence edge of Si₀.₇₅Ge₀.₂₅, eV": {"HSE06": 99.37, "r²SCAN": 99.5, "PBEsol": 99.82}, "standard_deviation_of_their_initial_state_shifts_in_PBEsol_eV": 0.05, "slope_of_the_layer's_initial_state_shifts_along_z_in_PBEsol_eV_per_nm": 0.0, "part of the line that is screening by the other layers, in the continuum model, eV": 0.0}, {"line": "Ge 2p", "layer": "Si₀.₇₅Ge₀.₂₅", "inner_atoms": 20, "of_which_a_hole_counts_in_the_mean": 1, "shift_eV": "the zero", "Ge 2p binding energy from the valence edge of Si₀.₇₅Ge₀.₂₅, less that of gaseous GeH₄ from the vacuum, eV": {"HSE06": -7.97, "r²SCAN": -7.83, "PBEsol": -7.58}, "standard_deviation_of_their_initial_state_shifts_in_PBEsol_eV": 0.01, "slope_of_the_layer's_initial_state_shifts_along_z_in_PBEsol_eV_per_nm": 0.0, "part of the line that is screening by the other layers, in the continuum model, eV": 0.0}, {"line": "Si 2p", "layer": "Si", "inner_atoms": 80, "of_which_a_hole_counts_in_the_mean": 1, "shift_eV": {"HSE06": 0.0, "r²SCAN": 0.0, "PBEsol": 0.0}, "Si 2p binding energy from the valence edge of Si₀.₇₅Ge₀.₂₅, eV": {"HSE06": 99.37, "r²SCAN": 99.5, "PBEsol": 99.81}, "standard_deviation_of_their_initial_state_shifts_in_PBEsol_eV": 0.0, "slope_of_the_layer's_initial_state_shifts_along_z_in_PBEsol_eV_per_nm": 0.0, "part of the line that is screening by the other layers, in the continuum model, eV": 0.0}], "the_same_atoms_in_the_clean_stack": [{"atom": "Si92", "place": "3.4 Å into the Si₀.₇₅Ge₀.₂₅ from interface 1", "bonds_angstrom": {"Si109": 2.343, "Si90": 2.349, "Si81": 2.358, "Si102": 2.36}, "iao_charge": 0.0, "Si 2p shift, eV": {"HSE06": -0.02, "r²SCAN": -0.03, "PBEsol": -0.03}, "parts_of_PBEsol's_shift_eV": {"initial_state": -0.06, "final_state": 0.03}}, {"atom": "Ge106", "place": "2.1 Å into the Si₀.₇₅Ge₀.₂₅ from interface 1", "bonds_angstrom": {"Si96": 2.394, "Si117": 2.396, "Si113": 2.399, "Si94": 2.399}, "iao_charge": -0.09, "Ge 2p shift, eV": {"HSE06": 0.03, "r²SCAN": 0.02, "PBEsol": 0.02}, "parts_of_PBEsol's_shift_eV": {"initial_state": 0.01, "final_state": 0.01}}], "with_the_defect": [{"charge": "0", "net_spin_moment_mu_B": 0, "Fermi levels at which our DFT code's HSE06 has it lowest of the charges that stayed at the defect, in eV over the valence edge of Si₀.₇₅Ge₀.₂₅ where that layer comes nearest, in a gap of 0.91 eV": [0.0, 0.54], "place": "2.1 Å into the Si₀.₇₅Ge₀.₂₅ from interface 1", "atoms_with_a_hole": [{"atom": "Si92", "which": "2.1 Å from the defect's centre", "place": "3.5 Å into the Si₀.₇₅Ge₀.₂₅ from interface 1", "bonds_angstrom": {"Si90": 2.355, "Si81": 2.358, "Si109": 2.475}, "bond_angles_degrees": [100, 100, 107], "iao_charge": -0.03, "Si 2p shift, eV": {"HSE06": 0.03, "r²SCAN": -0.09, "PBEsol": -0.09}, "parts_of_PBEsol's_shift_eV": {"initial_state": 0.32, "final_state": -0.41}, "change_eV": {"HSE06": 0.05, "r²SCAN": -0.06, "PBEsol": -0.06}, "parts_of_PBEsol's_change_eV": {"initial_state": 0.38, "final_state": -0.44}, "size_check_eV": 0.03}, {"atom": "Ge106", "which": "3.5 Å from the defect's centre", "place": "2.0 Å into the Si₀.₇₅Ge₀.₂₅ from interface 1", "bonds_angstrom": {"Si96": 2.417, "Si94": 2.43, "Si113": 2.486, "Si117": 2.562}, "iao_charge": -0.07, "Ge 2p shift, eV": {"HSE06": 0.13, "r²SCAN": 0.07, "PBEsol": 0.05}, "parts_of_PBEsol's_shift_eV": {"initial_state": 0.11, "final_state": -0.06}, "change_eV": {"HSE06": 0.1, "r²SCAN": 0.05, "PBEsol": 0.02}, "parts_of_PBEsol's_change_eV": {"initial_state": 0.11, "final_state": -0.09}, "size_check_eV": -0.02}], "near_atoms_angstrom": {"Si117": [0.46, -1.34, 1.46], "Si112": [-0.47, 1.39, 1.46], "Si92": [-1.4, -0.49, -1.44], "Si97": [1.43, 0.45, -1.43], "Si109": [-3.33, -1.16, -0.04], "Si110": [-1.18, 3.34, 0.07], "Ge106": [1.15, -3.36, 0.04], "Si107": [3.38, 1.17, -0.04], "Si82": [1.19, 2.37, -2.76], "Si90": [-2.41, 1.17, -2.76], "Si127": [2.41, -1.15, 2.78], "Si121": [-1.18, -2.38, 2.81], "Si122": [1.22, 2.41, 2.77], "Si130": [-2.38, 1.19, 2.82], "Si81": [-1.18, -2.41, -2.8], "Si87": [2.39, -1.22, -2.81], "Ge93": [0.59, 4.18, -1.33]}, "PBEsol's initial-state changes of the near atoms' lines, with no hole, eV": {"Si117 2p": 0.45, "Si112 2p": 0.42, "Si92 2p": 0.38, "Si97 2p": 0.38, "Si109 2p": 0.29, "Si110 2p": 0.31, "Ge106 2p": 0.11, "Si107 2p": 0.28, "Si82 2p": -0.06, "Si90 2p": -0.06, "Si127 2p": -0.05, "Si121 2p": -0.06, "Si122 2p": -0.07, "Si130 2p": -0.07, "Si81 2p": -0.07, "Si87 2p": -0.08, "Ge93 2p": -0.02}}, {"charge": "−1", "net_spin_moment_mu_B": 1, "hirshfeld_spins_in_dft's_HSE06": {"Si92": 0.22, "Si97": 0.22}, "Fermi levels at which our DFT code's HSE06 has it lowest of the charges that stayed at the defect, in eV over the valence edge of Si₀.₇₅Ge₀.₂₅ where that layer comes nearest, in a gap of 0.91 eV": [0.54, 0.63], "place": "2.1 Å into the Si₀.₇₅Ge₀.₂₅ from interface 1", "atoms_with_a_hole": [{"atom": "Si92", "which": "2.1 Å from the defect's centre", "place": "3.4 Å into the Si₀.₇₅Ge₀.₂₅ from interface 1", "bonds_angstrom": {"Si90": 2.349, "Si81": 2.353, "Si109": 2.387}, "bond_angles_degrees": [103, 103, 104], "iao_charge": -0.16, "Si 2p shift, eV": {"HSE06": -0.95, "r²SCAN": -0.95, "PBEsol": -0.8}, "parts_of_PBEsol's_shift_eV": {"initial_state": -0.45, "final_state": -0.35}, "change_eV": {"HSE06": -0.92, "r²SCAN": -0.92, "PBEsol": -0.77}, "parts_of_PBEsol's_change_eV": {"initial_state": -0.39, "final_state": -0.38}, "size_check_eV": 0.0}, {"atom": "Ge106", "which": "3.5 Å from the defect's centre", "place": "2.0 Å into the Si₀.₇₅Ge₀.₂₅ from interface 1", "bonds_angstrom": {"Si96": 2.412, "Si94": 2.421, "Si113": 2.497, "Si117": 2.576}, "iao_charge": -0.07, "Ge 2p shift, eV": {"HSE06": -0.14, "r²SCAN": -0.18, "PBEsol": -0.18}, "parts_of_PBEsol's_shift_eV": {"initial_state": -0.1, "final_state": -0.08}, "change_eV": {"HSE06": -0.16, "r²SCAN": -0.21, "PBEsol": -0.2}, "parts_of_PBEsol's_change_eV": {"initial_state": -0.1, "final_state": -0.1}, "size_check_eV": 0.0}], "near_atoms_angstrom": {"Si117": [0.43, -1.26, 1.4], "Si112": [-0.45, 1.34, 1.43], "Si97": [1.59, 0.49, -1.31], "Si92": [-1.56, -0.56, -1.34], "Ge106": [1.11, -3.33, 0.03], "Si110": [-1.15, 3.32, 0.06], "Si109": [-3.47, -1.21, -0.06], "Si107": [3.51, 1.22, -0.05], "Si82": [1.25, 2.33, -2.72], "Si127": [2.39, -1.13, 2.74], "Si121": [-1.18, -2.35, 2.76], "Si90": [-2.43, 1.12, -2.73], "Si122": [1.22, 2.4, 2.74], "Si130": [-2.37, 1.18, 2.8], "Si87": [2.41, -1.17, -2.78], "Si81": [-1.24, -2.39, -2.77], "Ge93": [0.62, 4.17, -1.33]}, "PBEsol's initial-state changes of the near atoms' lines, with no hole, eV": {"Si117 2p": 0.34, "Si112 2p": 0.26, "Si97 2p": -0.39, "Si92 2p": -0.39, "Ge106 2p": -0.1, "Si110 2p": 0.12, "Si109 2p": -0.14, "Si107 2p": -0.17, "Si82 2p": -0.29, "Si127 2p": -0.23, "Si121 2p": -0.22, "Si90 2p": -0.32, "Si122 2p": -0.24, "Si130 2p": -0.26, "Si87 2p": -0.35, "Si81 2p": -0.32, "Ge93 2p": -0.21}}, {"charge": "−2", "net_spin_moment_mu_B": 0, "Fermi levels at which our DFT code's HSE06 has it lowest of the charges that stayed at the defect, in eV over the valence edge of Si₀.₇₅Ge₀.₂₅ where that layer comes nearest, in a gap of 0.91 eV": [0.63, 0.91], "place": "2.1 Å into the Si₀.₇₅Ge₀.₂₅ from interface 1", "new_bonds_angstrom": {"Si97–Si117": 2.63, "Si112–Si117": 2.58}, "broken_bonds_angstrom": {"Ge106–Si117": 2.73}, "atoms_with_a_hole": [{"atom": "Si92", "which": "2.1 Å from the defect's centre", "place": "3.2 Å into the Si₀.₇₅Ge₀.₂₅ from interface 1", "bonds_angstrom": {"Si109": 2.34, "Si81": 2.367, "Si90": 2.42}, "bond_angles_degrees": [101, 101, 107], "iao_charge": -0.11, "Si 2p shift, eV": {"HSE06": -0.9, "r²SCAN": -0.89, "PBEsol": -0.76}, "parts_of_PBEsol's_shift_eV": {"initial_state": -0.57, "final_state": -0.19}, "change_eV": {"HSE06": -0.88, "r²SCAN": -0.86, "PBEsol": -0.73}, "parts_of_PBEsol's_change_eV": {"initial_state": -0.51, "final_state": -0.22}, "size_check_eV": -0.02}, {"atom": "Ge106", "which": "3.5 Å from the defect's centre", "place": "2.0 Å into the Si₀.₇₅Ge₀.₂₅ from interface 1", "bonds_angstrom": {"Si96": 2.403, "Si94": 2.409, "Si113": 2.477}, "bond_angles_degrees": [100, 101, 106], "iao_charge": -0.2, "Ge 2p shift, eV": {"HSE06": -0.97, "r²SCAN": -0.95, "PBEsol": -0.83}, "parts_of_PBEsol's_shift_eV": {"initial_state": -0.73, "final_state": -0.1}, "change_eV": {"HSE06": -1.0, "r²SCAN": -0.98, "PBEsol": -0.85}, "parts_of_PBEsol's_change_eV": {"initial_state": -0.74, "final_state": -0.11}, "size_check_eV": 0.03}], "near_atoms_angstrom": {"Si117": [0.29, -0.83, 0.72], "Si97": [1.76, 0.35, -1.12], "Si92": [-1.61, -0.76, -1.14], "Si112": [-0.5, 1.53, 1.42], "Si121": [-1.1, -2.18, 2.52], "Si127": [2.22, -1.05, 2.51], "Ge106": [1.11, -3.34, 0.02], "Si82": [1.24, 2.21, -2.56], "Si110": [-1.18, 3.44, 0.1], "Si90": [-2.36, 1.04, -2.57], "Si109": [-3.6, -1.27, -0.02], "Si107": [3.64, 1.23, -0.01], "Si87": [2.45, -1.24, -2.73], "Si81": [-1.23, -2.47, -2.72], "Si130": [-2.39, 1.25, 2.8], "Si122": [1.2, 2.48, 2.75], "Ge93": [0.63, 4.15, -1.3]}, "PBEsol's initial-state changes of the near atoms' lines, with no hole, eV": {"Si117 2p": 0.45, "Si97 2p": -0.48, "Si92 2p": -0.51, "Si112 2p": -0.51, "Si121 2p": -0.45, "Si127 2p": -0.48, "Ge106 2p": -0.74, "Si82 2p": -0.25, "Si110 2p": -0.25, "Si90 2p": -0.25, "Si109 2p": -0.49, "Si107 2p": -0.49, "Si87 2p": -0.52, "Si81 2p": -0.51, "Si130 2p": -0.55, "Si122 2p": -0.54, "Ge93 2p": -0.39}}], "agreement_of_the_functionals_on_the_changes": {"margin": 0.1, "all methods": {"on_each_atom's_sign": {"agree": 4, "disagree": 0, "too_close_to_tell": 2}, "on_each_pair's_order": {"agree": 12, "disagree": 0, "too_close_to_tell": 3}}, "r²SCAN against HSE06": {"on_each_atom's_sign": {"agree": 4, "disagree": 0, "too_close_to_tell": 2}, "on_each_pair's_order": {"agree": 12, "disagree": 0, "too_close_to_tell": 3}, "mean_difference": -0.0283, "mean_absolute_difference_as_percent_of_the_mean_size": 8.0, "mean_absolute_difference_in_changes_between_atoms_as_percent_of_their_mean_size": 10.0}, "PBEsol against HSE06": {"on_each_atom's_sign": {"agree": 4, "disagree": 0, "too_close_to_tell": 2}, "on_each_pair's_order": {"agree": 12, "disagree": 0, "too_close_to_tell": 3}, "mean_difference": 0.0367, "mean_absolute_difference_as_percent_of_the_mean_size": 21.9, "mean_absolute_difference_in_changes_between_atoms_as_percent_of_their_mean_size": 23.9}}, "median minutes for one hole on 32 CPUs, with each functional starting from the last one's orbitals": {"PBEsol": 4.3, "r²SCAN": 7.0, "HSE06": 28.5}, "run_times": ["single points of the ground state in VASP, in PBEsol, then r²SCAN, then HSE06, 4 runs (239 to 240 atoms): 2,533 to 6,254 s each on 32 vCPUs (AMD EPYC, Intel Xeon).", "single points with a core hole in VASP, in PBEsol, then r²SCAN, then HSE06, 11 runs (239 to 240 atoms): 1,613 to 6,937 s each on 32 vCPUs (AMD EPYC, Intel Xeon).", "single points with a core hole in VASP, in PBEsol, then r²SCAN, 2 runs (239 atoms): 843 to 1,151 s each on 32 vCPUs (AMD EPYC, Intel Xeon)."]}